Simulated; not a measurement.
{"material": "amorphous SiO₂/largely crystalline HfO₂ with an oxide layer of 50% Pr and 50% W", "family": "dipole layers between amorphous silica and largely crystalline hafnia", "design": {"dopant": "Pr", "codopant": "W", "share": 50}, "added_cations_1e14_per_cm2": {"Pr": 3.63, "W": 3.63}, "method": "Learned potentials made this structure. NEP89 quenched the two films, and PET-MAD relaxed them, and then, with every mass set to 25 u, melted the middle of the stack at 5000 K, held it at 3200 K for 4.5 ps, cooled it to 1400 K in 9 ps and then to 100 K, and relaxed it. r²SCAN in our DFT code at 500 eV (PAW, Γ point, dipole correction) then relaxed it for up to 12 steps, towards 0.12 eV/Å. Atoms tagged 0 stayed where the potentials put them, and those tagged 2 moved as one body. The undoped stacks' and crystalline oxides' values were calculated beforehand in our DFT code, with the same PAW files. A threshold shift is the vacuum step of a blank, which is the same stack with a layer of HfO₂, less this stack's. The learned potential is poor for open 4f shells, so it melted La in place of Pr, and only the DFT relaxation tells the two apart. There Pr is trivalent, with its 4f electrons held in the core, so their levels are left out of the gap.", "check_against_measurements": "This method missed its check: for six elements, differences between mean shifts were 0.32 V off, where 0.25 was allowed and predicting no change gives 0.44. That supports a large change's direction, and not its size. The other quantities are unchecked. No measured shift was compared for Pr. No measured shift was compared for W.", "limits": "There is no silicon channel, gate metal or fixed charge, and the layer was put at the interface by hand. The potentials have no explicit long-range electrostatics. PET-MAD's energies favour large dipoles more than r²SCAN's do, so it probably exaggerates differences between layers. The slab's free faces can set its gap. The melt's height is fixed by an assumed volume for each oxide, which the added thickness mostly repeats.", "note": "This is one small glass. Its step scatters from glass to glass by 0.6 to 1.2 V, depending on the layer, so only the mean of many is a prediction. A state's shares are as our DFT code divides it among the atoms, and another division would give other shares.", "caution": "Some of these results are doubtful; see the notes after them.", "zero_of_the_shifts": "The blank only adds HfO₂ to HfO₂, which should shift nothing, yet its vacuum step lies 0.26 ± 0.05 V from that of the stack with no layer, for an unknown cause. So the zero of these shifts is unsure by about that much, and those from the blank were mostly more negative than the measured ones.", "threshold_shift_of_all_cells_V": {"mean": -0.408, "standard_error": 0.081, "cells": 127, "mean_from_the_stack_with_no_layer": -0.145}, "r2SCAN": {"vacuum_step_hafnia_less_silica_eV": -0.946, "slab_gap_eV": 2.753, "highest_filled_state_shares": {"O": 0.96, "Si": 0.0, "Hf": 0.04, "W": 0.0, "Pr": 0.0}, "lowest_empty_state_shares": {"O": 0.38, "Si": 0.01, "Hf": 0.02, "W": 0.58, "Pr": 0.01}, "threshold_shift_V": -0.96, "largest_force_left_eV_per_angstrom": 0.091, "dopants": {"Pr": {"effective_coordination_number": 5.65, "oxygen_bond_angstrom": 2.415, "share_of_its_oxygens_on_Si": 0.4, "share_of_its_oxygens_on_Hf": 0.4}, "W": {"effective_coordination_number": 4.56, "oxygen_bond_angstrom": 1.84, "share_of_its_oxygens_on_Si": 0.16, "share_of_its_oxygens_on_Hf": 0.53}}, "Si_O_Si_bridges": 44, "oxygens_on_one_Si": 8, "O_O_bonds": 0}, "structure_from_the_learned_potentials": {"cell_angstrom": [10.5, 10.5, 30.0], "elements": "O O O O O Si O Si O O O O Si O Si O Si O Si O O O O Si O Si Si Si O Si O O O Si O Si Si O Si Si O O Si O O Si O Si O O O O O O O Si Si O O O O Si O O O O O O Si O O Si O Hf O O O O Hf Hf O O Hf O O Hf O O Hf O Hf O O O O O Hf O Hf O O O O O O O Hf O O O Hf Hf Hf O O Hf O Hf Hf O O O Hf Hf Hf O O O O O O Hf Hf Hf O O Hf O O O O O O Hf O W O O O O Pr O O W O O W O O Pr Pr W O O O O O O O Pr", "tags": "00010111010101100110000000010110111000000010110111001100010111111011110112222121121122112121222212112222122121122112121222111122211211121111121211111111111111111111111111", "positions_angstrom": [[1.98, 3.914, 7.918], [7.871, 2.614, 8.036], [5.545, 5.747, 6.54], [4.292, 7.532, 9.656], [4.013, 0.08, 5.96], [2.392, 2.173, 11.379], [3.496, 5.194, 10.287], [0.446, 6.617, 10.74], [9.98, 6.447, 5.158], [8.358, 3.649, 10.416], [4.756, 4.007, 8.307], [3.428, 9.064, 13.187], [0.583, 4.335, 8.647], [6.244, 8.998, 10.545], [4.464, 7.86, 13.423], [0.914, 9.46, 8.897], [7.845, 2.907, 6.421], [1.553, 3.201, 12.245], [2.066, 0.012, 9.478], [8.814, 4.104, 5.899], [8.344, 1.584, 5.585], [6.611, 7.559, 8.217], [1.002, 4.284, 5.504], [5.262, 9.753, 6.576], [1.362, 9.98, 6.383], [8.335, 0.04, 6.108], [10.143, 5.045, 5.998], [6.823, 9.015, 12.068], [5.351, 8.254, 5.952], [7.205, 3.934, 11.493], [9.169, 9.334, 14.271], [2.798, 0.661, 8.211], [10.066, 7.805, 10.224], [7.802, 1.399, 13.231], [3.165, 1.028, 15.378], [9.176, 7.733, 5.796], [5.084, 4.227, 6.738], [10.095, 8.07, 7.093], [2.203, 3.553, 6.33], [0.196, 9.522, 7.448], [6.27, 3.27, 6.17], [4.989, 9.603, 8.163], [2.62, 10.051, 12.232], [9.394, 0.018, 7.363], [8.82, 1.056, 10.038], [4.426, 3.955, 9.884], [2.123, 1.965, 6.025], [3.511, 6.694, 10.814], [8.11, 7.994, 12.044], [5.786, 4.058, 10.754], [6.756, 10.362, 6.447], [8.835, 9.25, 5.179], [4.217, 7.291, 14.909], [5.931, 8.518, 13.295], [10.26, 2.956, 8.82], [2.582, 0.539, 6.612], [6.294, 7.138, 6.669], [2.876, 9.692, 10.628], [7.734, 7.048, 5.989], [0.124, 2.997, 15.585], [7.128, 2.714, 12.567], [8.59, 6.542, 12.66], [7.584, 5.338, 12.252], [1.969, 7.096, 11.132], [1.401, 1.207, 10.395], [10.331, 5.324, 7.601], [3.558, 2.673, 10.363], [0.68, 5.196, 9.993], [8.809, 2.486, 9.351], [3.108, 1.09, 12.39], [3.7, 4.014, 5.921], [5.55, 8.426, 9.166], [10.208, 10.077, 18.98], [1.793, 7.233, 23.314], [5.29, 0.55, 24.842], [0.042, 0.864, 23.016], [5.289, 3.358, 24.78], [1.697, 4.778, 20.83], [8.794, 1.983, 23.309], [5.374, 1.029, 19.436], [1.918, 9.792, 20.117], [1.79, 0.551, 24.837], [3.49, 3.497, 20.69], [8.788, 10.015, 21.014], [5.294, 8.611, 24.788], [5.294, 7.234, 23.319], [2.681, 3.218, 16.972], [3.576, 10.429, 18.036], [3.544, 9.899, 24.414], [1.758, 7.44, 21.187], [0.044, 9.901, 24.412], [6.791, 4.964, 19.044], [3.542, 0.865, 23.022], [8.793, 5.798, 24.839], [5.288, 5.797, 24.842], [7.047, 8.642, 22.837], [1.489, 9.592, 18.079], [0.042, 6.117, 23.02], [8.764, 0.906, 19.497], [5.29, 7.476, 21.252], [1.791, 5.797, 24.835], [3.542, 6.118, 23.019], [1.789, 3.358, 24.775], [7.042, 6.118, 23.027], [5.096, 9.975, 20.687], [3.536, 3.387, 22.825], [0.04, 4.647, 24.404], [0.589, 7.711, 18.871], [0.042, 8.638, 22.834], [0.475, 4.861, 18.484], [0.081, 3.523, 20.727], [3.538, 4.647, 24.406], [5.291, 1.983, 23.313], [7.59, 3.653, 16.45], [3.764, 2.236, 19.081], [7.044, 9.9, 24.418], [5.361, 2.17, 21.116], [1.791, 1.982, 23.306], [7.025, 8.861, 20.657], [1.796, 8.609, 24.783], [8.791, 3.359, 24.778], [0.037, 3.388, 22.821], [1.944, 6.158, 19.374], [5.275, 6.145, 19.681], [10.482, 8.817, 20.663], [10.232, 2.391, 19.041], [7.04, 3.392, 22.827], [7.043, 0.868, 23.028], [8.794, 8.61, 24.791], [7.205, 1.4, 14.8], [6.779, 7.544, 19.196], [7.041, 4.648, 24.411], [7.091, 3.669, 20.635], [3.487, 8.753, 20.77], [8.882, 7.518, 20.953], [8.797, 0.552, 24.839], [0.729, 3.129, 17.45], [1.795, 2.305, 21.202], [5.402, 1.606, 17.058], [2.34, 5.611, 14.356], [3.587, 7.515, 19.218], [3.551, 8.641, 22.832], [0.562, 6.945, 15.44], [8.794, 7.237, 23.319], [7.06, 2.284, 19.037], [7.191, 1.998, 16.566], [8.76, 2.189, 21.159], [8.898, 4.682, 20.608], [7.055, 10.288, 19.16], [2.608, 5.991, 17.157], [8.708, 6.26, 18.816], [7.355, 0.021, 12.395], [2.368, 8.578, 16.412], [9.55, 8.079, 15.488], [8.808, 6.626, 14.245], [3.633, 4.969, 19.259], [3.386, 1.507, 17.044], [5.329, 4.703, 21.105], [9.398, 1.435, 13.228], [9.769, 9.92, 11.189], [0.481, 0.631, 14.811], [2.505, 6.9, 15.699], [0.057, 9.356, 16.392], [8.613, 1.146, 17.18], [1.079, 9.973, 12.713], [8.397, 7.701, 16.742], [1.432, 1.07, 17.324], [10.119, 6.142, 12.138], [4.331, 6.798, 12.213], [0.543, 4.478, 13.792]]}, "structure_after_r2SCAN": {"cell_angstrom": [10.5, 10.5, 30.0], "elements": "O O O O O Si O Si O O O O Si O Si O Si O Si O O O O Si O Si Si Si O Si O O O Si O Si Si O Si Si O O Si O O Si O Si O O O O O O O Si Si O O O O Si O O O O O O Si O O Si O Hf O O O O Hf Hf O O Hf O O Hf O O Hf O Hf O O O O O Hf O Hf O O O O O O O Hf O O O Hf Hf Hf O O Hf O Hf Hf O O O Hf Hf Hf O O O O O O Hf Hf Hf O O Hf O O O O O O Hf O W O O O O Pr O O W O O W O O Pr Pr W O O O O O O O Pr", "tags": "00010111010101100110000000010110111000000010110111001100010111111011110112222121121122112121222212112222122121122112121222111122211211121111121211111111111111111111111111", "positions_angstrom": [[1.98, 3.914, 7.918], [7.871, 2.614, 8.036], [5.545, 5.747, 6.54], [4.232, 7.473, 9.528], [4.013, 0.08, 5.96], [2.364, 2.099, 11.341], [3.493, 5.127, 10.28], [0.476, 6.601, 10.74], [9.98, 6.447, 5.158], [8.359, 3.545, 10.426], [4.756, 4.007, 8.307], [3.484, 8.954, 13.12], [0.583, 4.335, 8.647], [6.168, 8.908, 10.542], [4.529, 7.753, 13.333], [0.914, 9.46, 8.897], [7.845, 2.907, 6.421], [1.477, 3.124, 12.143], [2.079, -0.025, 9.471], [8.814, 4.104, 5.899], [8.344, 1.584, 5.585], [6.611, 7.559, 8.217], [1.002, 4.284, 5.504], [5.262, 9.753, 6.576], [1.362, 9.98, 6.383], [8.335, 0.04, 6.108], [10.143, 5.045, 5.998], [6.826, 8.909, 12.024], [5.351, 8.254, 5.952], [7.175, 3.809, 11.467], [9.205, 9.039, 14.205], [2.798, 0.661, 8.211], [10.116, 7.807, 10.245], [7.79, 1.258, 13.19], [3.257, 0.52, 15.104], [9.176, 7.733, 5.796], [5.084, 4.227, 6.738], [10.095, 8.07, 7.093], [2.203, 3.553, 6.33], [0.196, 9.522, 7.448], [6.27, 3.27, 6.17], [4.989, 9.603, 8.163], [2.666, 9.986, 12.216], [9.394, 0.018, 7.363], [8.83, 0.974, 9.956], [4.396, 3.875, 9.869], [2.123, 1.965, 6.025], [3.521, 6.644, 10.741], [8.103, 7.883, 11.958], [5.751, 3.879, 10.745], [6.756, 10.362, 6.447], [8.835, 9.25, 5.179], [4.289, 6.994, 14.729], [5.988, 8.435, 13.298], [10.26, 2.956, 8.82], [2.582, 0.539, 6.612], [6.294, 7.138, 6.669], [2.911, 9.654, 10.6], [7.734, 7.048, 5.989], [0.25, 2.687, 15.408], [7.155, 2.618, 12.575], [8.557, 6.422, 12.552], [7.524, 5.254, 12.143], [2.002, 7.059, 11.135], [1.362, 1.123, 10.394], [10.331, 5.324, 7.601], [3.501, 2.601, 10.296], [0.71, 5.199, 9.972], [8.825, 2.425, 9.332], [3.117, 1.041, 12.348], [3.7, 4.014, 5.921], [5.509, 8.391, 9.141], [10.404, 9.624, 18.758], [1.926, 6.626, 23.008], [5.423, -0.057, 24.536], [0.175, 0.257, 22.709], [5.422, 2.75, 24.474], [1.798, 4.209, 20.474], [8.926, 1.376, 23.003], [5.44, 0.448, 19.108], [2.076, 9.246, 19.882], [1.923, -0.056, 24.531], [3.59, 2.964, 20.393], [8.905, 9.448, 20.7], [5.427, 8.003, 24.482], [5.426, 6.627, 23.012], [2.884, 2.754, 16.661], [3.756, 9.961, 17.779], [3.676, 9.292, 24.107], [1.914, 6.854, 20.881], [0.177, 9.294, 24.105], [6.926, 4.407, 18.775], [3.675, 0.258, 22.716], [8.926, 5.191, 24.533], [5.421, 5.19, 24.535], [7.179, 8.035, 22.53], [1.67, 9.152, 17.843], [0.175, 5.51, 22.714], [8.918, 0.36, 19.187], [5.409, 6.897, 20.951], [1.924, 5.19, 24.529], [3.675, 5.51, 22.713], [1.922, 2.75, 24.468], [7.175, 5.511, 22.72], [5.221, 9.403, 20.36], [3.669, 2.78, 22.518], [0.173, 4.039, 24.098], [0.708, 7.228, 18.607], [0.175, 8.03, 22.527], [0.568, 4.447, 18.149], [0.197, 2.962, 20.461], [3.671, 4.04, 24.1], [5.424, 1.376, 23.006], [7.847, 3.314, 16.35], [3.849, 1.722, 18.831], [7.176, 9.293, 24.112], [5.557, 1.582, 20.778], [1.924, 1.375, 23.0], [7.142, 8.32, 20.35], [1.928, 8.001, 24.477], [8.924, 2.752, 24.472], [0.17, 2.781, 22.515], [2.067, 5.658, 19.06], [5.404, 5.588, 19.372], [10.618, 8.28, 20.374], [10.355, 1.922, 18.742], [7.173, 2.784, 22.52], [7.175, 0.261, 22.722], [8.927, 8.002, 24.485], [7.204, 1.165, 14.72], [6.891, 7.013, 18.911], [7.173, 4.041, 24.104], [7.2, 3.113, 20.351], [3.629, 8.172, 20.484], [9.026, 6.951, 20.641], [8.93, -0.056, 24.533], [0.936, 2.706, 17.219], [1.909, 1.74, 20.908], [5.496, 1.192, 16.8], [2.378, 5.361, 14.015], [3.723, 6.992, 18.894], [3.684, 8.034, 22.526], [0.591, 6.537, 15.258], [8.926, 6.63, 23.013], [7.193, 1.778, 18.603], [7.368, 1.685, 16.538], [8.854, 1.608, 20.841], [9.012, 4.114, 20.362], [7.182, 9.794, 18.866], [2.718, 5.502, 16.848], [8.853, 5.716, 18.59], [7.372, -0.086, 12.293], [2.446, 8.163, 16.169], [9.612, 7.726, 15.375], [8.756, 6.38, 14.143], [3.746, 4.447, 18.965], [3.554, 1.047, 16.727], [5.446, 4.139, 20.808], [9.391, 1.232, 13.158], [9.776, 9.904, 11.22], [0.368, 0.316, 14.777], [2.582, 6.5, 15.444], [0.178, 8.948, 16.254], [8.832, 0.71, 16.845], [1.127, 9.874, 12.697], [8.531, 7.311, 16.676], [1.58, 0.629, 17.083], [10.102, 6.046, 12.076], [4.447, 6.77, 12.061], [0.424, 4.306, 13.695]]}, "notes_on_the_results": {"known_limit": "Where our DFT code holds a lanthanide's 4f shell in the core, it uses pslibrary's PAW files with an added f projector. That projector was set by agreement with VASP, so a repeat in VASP isn't wholly independent. "}, "run_times": ["melt and quench of 2 cells with the learned potential PET-MAD, 64 runs (170 atoms): 2,576 to 5,684 s each on 4 vCPUs (AMD EPYC, Intel Xeon).", "r²SCAN relaxation in our DFT code, 128 runs (170 atoms): 158 to 1,750 s each on 16 vCPUs (AMD EPYC, Intel Xeon).", "HSE06 single point in our DFT code, 4 runs (170 atoms): 580 to 999 s each on 16 vCPUs (AMD EPYC, Intel Xeon)."]}